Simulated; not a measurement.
{"formula": "YMn9Si4", "space_group": "I4/mcm", "property": "orbital make-up of the electronic states", "method": {"name": "r²SCAN, with Löwdin's projections of the states", "program": "our DFT code", "known_error": "In our tests on 61 crystals, our DFT code and VASP agreed within 0.05 eV on a centre and 1 point on a share nine times in ten, but another choice of orbitals often changes a share by 10 to 60% of itself, and typically moves a centre by 0.1 eV, or by 0.3 for an early metal's d and 0.7 for a metal's p."}, "notes": ["Our DFT code projects the states on free atoms' orbitals, made orthogonal by Löwdin's method, and our own script averages over energy, so counts and shares are approximate.", "A shell's centre is the mean energy of the middle 80% of its filled states, over all its element's atoms, and its marks are the means around their 10% and 90% points. Its count includes its share of the bonds, so a formally empty shell has one too.", "Energies are from the Fermi level, and states are counted down to −12 eV, or −17 for Y 4d and Si 3p. A shell may have gaps between its marks, so its centre is a mean and needn't be a level. Weight in a distant band can pull a mark far out, and the centre too.", "Densities of states are of both spins, and are converged to about 5%, except beside narrow peaks and in dips. Those at the Fermi level are averaged over about 0.1 eV, so beside a steep edge they take in its tail.", "The rest of the states lies in shells that aren't named, such as most elements' outer s, or in no orbital, as between the atoms. Most metals' empty p shells aren't projected on, so their neighbours' counts and shares take in part of that weight.", "The d shell of Y is wide enough to take in part of the neighbours' states, so its weight in the filled states and at the Fermi level can be too high.", "The remaining notes are on the crystal's structure and ground state.", "r²SCAN can give a metal moments that are too large, or that the real one lacks, and can choose the wrong order.", "r²SCAN's large moments on Mn made several metals' volumes over 5% too large in our tests."], "structure": {"cell": {"a": 8.079, "c": 12.004}, "sites": [["Y", "4a", 0, 0, 0.25], ["Mn", "4d", 0, 0.5, 0], ["Mn", "16k", 0.0685, 0.1978, 0], ["Mn", "16l", 0.1289, 0.6289, 0.3187], ["Si", "16l", 0.1649, 0.6649, 0.1204]], "relaxed_in": "r²SCAN", "starting_structure": "a calculated one from the Alexandria database"}, "values": {"filled_shells": {"Y 4d": {"electrons_per_atom": 2.1, "centre_eV": -2.48, "lower_mark_eV": -6.8, "upper_mark_eV": -0.4}, "Mn 3d": {"electrons_per_atom": 5.8, "centre_eV": -2.66, "lower_mark_eV": -4.6, "upper_mark_eV": -0.8}, "Si 3p": {"electrons_per_atom": 3.3, "centre_eV": -3.92, "lower_mark_eV": -6.4, "upper_mark_eV": -1.2}}, "states_at_the_fermi_level_per_eV_per_atom": 0.57, "mean_states_per_eV_per_atom_in_ranges_from_the_fermi_level": {"−1.5 to 0 eV": 0.81, "−0.3 to 0 eV": 0.66, "0 to 0.3 eV": 0.44, "0 to 1.5 eV": 0.77}, "shares_at_the_fermi_level_percent": {"Mn 3d": 72, "Si 3p": 10, "Y 4d": 7, "the rest": 11}, "states_at_the_fermi_level_per_eV_per_atom_of_its_element": {"Y 4d": 0.52, "Mn 3d": 0.64, "Si 3p": 0.2}}, "ground_state": {"method": "r²SCAN", "program": "our DFT code", "energy_above_hull_meV_per_atom": 61, "magnetic_order": "antiferromagnetic"}, "notes_on_the_results": {"notes": ["Within 1.5 eV of the Fermi level the density of states, per eV and atom and averaged over about 0.1 eV, is highest (1.21) at −1.30 eV. Within 1.5 eV of the Fermi level it is lowest (0.41) at +0.20 eV."]}, "run_times": {"this_property": ["Our DFT code, r²SCAN single point with density of states (56 atoms, 75 k-points, 384-point k-mesh for the density of states, spin-polarised): 9.6 min on 16 vCPUs (Intel Xeon)."]}}